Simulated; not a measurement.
{"formula": "Ba3SiS5", "space_group": "Pnma", "property": "large polarons", "method": {"name": "r²SCAN+rVV10, by Fröhlich's model and Feynman's solution of it, from the band masses, the Born charges and the vibrations at Γ, with the response to a field in r²SCAN", "program": "dft", "known_error": "In our tests on six simple semiconductors and halides, the electrons' coupling lay within 20% of the value that follows from measurements in five (listed by Devreese, arXiv:cond-mat/0004497) and was half of it in CuCl (whose measured phonon we took from memory), and holes, edges of d or f bands and compounds of Pb, Bi or Po weren't tested."}, "notes": ["Masses are in electron masses, at the polar phonons' energy from each band edge, and α is the Fröhlich coupling. The model leaves out short-range forces, which can trap a carrier whatever its α.", "Here k is in the reciprocal vectors of the cell that is given.", "The remaining notes are on the crystal's structure and ground state.", "The gap in r²SCAN+rVV10 is typically 20 to 30% too narrow, by our tests."], "values": {"electron_frohlich_coupling": 2.45, "electron_polaron_binding_meV": 72, "electron_polaron_mass_m_e": 1.2, "hole_frohlich_coupling": null, "hole_polaron_binding_meV": null, "hole_polaron_mass_m_e": null, "mean_longitudinal_polar_phonon_meV": 28}, "structure": {"cell": {"a": 11.941, "b": 9.478, "c": 8.545}, "sites": [["Ba", "4c", 0.0225, 0.25, 0.1128], ["Ba", "8d", 0.1815, 0.0193, 0.5763], ["Si", "4c", 0.4024, 0.25, 0.8062], ["S", "4c", 0.2266, 0.25, 0.8497], ["S", "4c", 0.2664, 0.25, 0.3178], ["S", "4c", 0.4946, 0.25, 0.0161], ["S", "8d", 0.0554, 0.5644, 0.1851]], "relaxed_in": "r²SCAN+rVV10", "starting_structure": "a measured one from the Crystallography Open Database"}, "ground_state": {"method": "r²SCAN+rVV10", "program": "dft", "energy_above_hull_meV_per_atom": 0, "magnetic_order": "none"}, "notes_on_the_results": {"notes": ["ε∞ is 4.79 and ε₀ is 12.4, and 1/ε∞ − 1/ε₀, as a mean over directions, is 0.128. The longitudinal polar modes that screen most lie between 19 and 70 meV. One mean stands for them only roughly.", "Electrons, at Γ: the conductivity mass is 0.73, and α uses ⟨√m⟩² = 0.73. Summed over the polar modes, α is 2.45, and with a mean phonon of 28 meV the length √(ħ/2mω) is 13.5 Å. The polaron is bound by 72.0 meV, and its mass is 1.2. Another valley at a point near k = (0, 0, 0.47), 0.13 eV further from the gap, is left out.", "Holes, at Γ: the conductivity mass is 1.6, and α uses ⟨√m⟩² = 1.7, over 2 bands. Summed over the polar modes, α is 3.71, and with a mean phonon of 29 meV the length √(ħ/2mω) is 8.9 Å. The polaron is bound by 112 meV, and its mass is 4.2. The bands' mixing, which is left out, would make the polaron heavier. By direction and band, the masses run from about 0.45 to 2.6 or more, so one mass stands for them only roughly. None of these numbers for the holes counts as a value, since in r²SCAN+rVV10 another valley at the zone-boundary point k = (0, 0.5, 0.5), or a flat stretch of the band, lies within 0.05 eV of their edge, and the model leaves that out."]}, "run_times": {"this_property": ["r²SCAN+rVV10 finite-difference Γ-point phonons with their ground state (36 atoms, 12 k-points): 5.0 min on 16 vCPUs (AMD EPYC).", "r²SCAN DFPT permittivity and Born charges with their ground state (36 atoms, 12 k-points, further k-points of its own for the field's response): 47 s on 16 vCPUs (AMD EPYC).", "r²SCAN+rVV10 single point with band energies, 7 runs (36 atoms, 12 k-points): from 11 s (bands at 4 k-points) to 42 s (bands at 56 k-points) on 16 vCPUs (AMD EPYC), summing to 1.9 min.", "Together these used 2.1 vCPU-hours."]}}